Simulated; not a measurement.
{"formula": "NiCu", "space_group": "P-6m2", "property": "magnetic ground state among collinear orders", "method": {"name": "r²SCAN", "program": "dft", "known_error": "On metals of V to Ni other than oxides and halides in our tests, it told rightly whether a magnet has a net moment or is an antiferromagnet in 82 of 96, made strong magnets' net moments 14% too large on average, and gave moments to 13 of 22 that have no magnetic order. Its competing phases and elements may have used one too. Put on one zero, their energies agreed within 0.13 meV per atom in nine of ten, but about one magnetic run in fifty ended in another state."}, "notes": ["The moments are spins alone, and a site's is that within a sphere whose radius is about 0.4 of its atom's shortest bond."], "caution": "Some of these results are doubtful; see the notes after them.", "values": {"magnetic_order": "antiferromagnetic", "kind_of_order_is_decided_in_this_method": false, "net_moment_μB_per_formula_unit": 0.0, "site_moments_μB": {"Ni": [0.44, -0.44]}, "list_of_orders": [{"order": "the ground state's order (spins opposed in all of the Ni–Ni pairs at 4.12 Å)", "energy_meV_per_magnetic_atom": -2.3}, {"order": "parallel spins", "energy_meV_per_magnetic_atom": 0}, {"order": "no moments", "energy_meV_per_magnetic_atom": 9.0}]}, "structure": {"cell": {"a": 2.474, "c": 4.112}, "sites": [["Ni", "1a", 0, 0, 0], ["Cu", "1d", "1/3", "2/3", 0.5]], "relaxed_in": "r²SCAN", "starting_structure": "a calculated one from the Alexandria database"}, "ground_state": {"method": "r²SCAN", "program": "dft", "energy_above_hull_meV_per_atom": 56}, "notes_on_the_results": {"notes": ["By their coarse meshes of k-points, the list's energies can be several meV off.", "Another structure of this formula, one from the Materials Project in space group R-3m, lies 17 meV per atom below the crystal.", "The magnetic order is undecided, since the lowest states are too close to rank with confidence. One of them has a net moment of 0.3 μB per formula unit, and the values are for another. Spins are parallel out to 2.47 Å, and opposed in all of the Ni–Ni pairs at 4.11 Å and in none at 4.29 Å. The spins form alternating (001) layers, 4.1 Å apart. DFT often gives a metal weak moments that the real one lacks, so this one's may not be real.", "This is the lowest state found from five collinear starts. The list's distances and energies, per Ni, are from rougher runs with fewer k-points, on the structure relaxed from parallel spins. With the two compared states relaxed and with the full k-points, this state lies 3.6 meV per Ni below parallel spins."]}}